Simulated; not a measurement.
{"formula": "CrFeP", "space_group": "Pnma", "property": "band gap and magnetic moments under pressure", "method": {"name": "r²SCAN, from cells of slightly less and more volume with the shape and atoms relaxed, at 0 K", "program": "dft", "known_error": "In our tests of r²SCAN on nine mostly stiff crystals without moments, the gap's dE/d ln V was on average 1.0 eV from the measured one and its dE/dP 7 meV per GPa, though a soft crystal's error per GPa can be many times that, and those tests say nothing of a magnet's slopes."}, "notes": ["Those differ slightly, which adds to the error of any difference between the runs, and can by itself fail a check.", "The remaining notes are on the crystal's structure and ground state.", "r²SCAN's large moments can open a gap in a chalcogenide or pnictide of Fe, Co or Ni that is really a metal, as FeSe is, though a real gap may also be over twice as wide.", "r²SCAN can choose the wrong magnetic order, or give one to a crystal that really has none."], "caution": "Some of these results are doubtful; see the notes after them.", "structure": {"cell": {"a": 5.854, "b": 3.576, "c": 6.566}, "sites": [["Cr", "4c", 0.0212, 0.25, 0.175], ["Fe", "4c", 0.1444, 0.25, 0.563], ["P", "4c", 0.2752, 0.25, 0.876]], "relaxed_in": "r²SCAN", "starting_structure": "a measured one from the Crystallography Open Database"}, "values": {"gap_slope_with_pressure_meV_per_GPa": null, "gap_slope_with_log_volume_eV": null, "least_direct_gap_slope_with_log_volume_eV": null, "log_moment_slope_with_log_volume": 1.73, "hydrostatic_bulk_modulus_GPa": 182}, "ground_state": {"method": "r²SCAN", "program": "dft", "energy_above_hull_meV_per_atom": 0, "band_gap_eV": 0.58, "magnetic_order": "antiferromagnetic"}, "notes_on_the_results": {"notes": ["With 2% less and more volume (steps of 0.02 in ln V), and the shape and atoms relaxed, in the same magnetic order, the pressure changes by +3.84 and −3.46 GPa, which is a bulk modulus of 182 GPa. Each 1% of volume changes a by 0.40%, b by 0.31% and c by 0.29%.", "The r²SCAN gap changes by +2 meV when squeezed and by −28 meV when stretched. Those make no single slope. The squeezed side alone gives a dE/d ln V of −0.11 eV and the stretched side −1.38, and neither counts as a result.", "The least direct gap changes by −2 meV when squeezed and by −11 meV when stretched. Those make no single slope. The squeezed side alone gives a dE/d ln V of 0.08 eV and the stretched side −0.53, and neither counts as a result.", "The integral of the spin density's size, which is 1.18 μB per atom, changes by −3.40% when squeezed and by +3.51% when stretched, so d ln m/d ln V is 1.73."]}, "run_times": {"this_property": ["r²SCAN relaxation in a fixed cell, 5 runs (12 atoms, 280 k-points, spin-polarised): from 54 s (1 step) to 2.3 min (4 steps) on 16 vCPUs (AMD EPYC), summing to 8.7 min.", "r²SCAN relaxation in a fixed cell (12 atoms, 280 k-points, spin-polarised, 3 steps): 30 s on 16 vCPUs (AMD EPYC).", "r²SCAN single point with band energies, 2 runs (12 atoms, 280 k-points, bands at 58 k-points, spin-polarised): 42 to 47 s each on 16 vCPUs (AMD EPYC).", "r²SCAN single point with band energies (12 atoms, 280 k-points, bands at 58 k-points, spin-polarised): 21 s on 16 vCPUs (AMD EPYC).", "Together these used 2.9 vCPU-hours."]}}